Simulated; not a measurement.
{"formula": "SiO2", "space_group": "C2/m", "property": "effective masses", "method": {"name": "r²SCAN without spin–orbit coupling or phonons, as the bare bands' conductivity masses, averaged over each edge's carriers at 300 K", "program": "The DFT code and BoltzTraP2 26.3.1", "known_error": "We have no test on bands as narrow as its holes', whose masses depend strongly on the functional, and whose real carriers often hop as small polarons, while in our tests the electrons' masses of 12 semiconductors were 8% off HSE06's."}, "notes": ["A carrier's mass is the harmonic mean over directions.", "The distance to the next band is the least at one k-point, among the states within 0.1 eV of the edge.", "A density-of-states mass gives the effective density of states at 300 K, and can lie under the conductivity mass where a band isn't parabolic.", "Values are capped at 50 mₑ. A heavier mass is only rough, and the interpolation's noise can make it far too light.", "Coordinates of k are in the reciprocal axes of the conventional cell.", "The remaining notes are on the crystal's structure and ground state.", "A real form can lie above another if it is made at high pressure or temperature. DFT can also misrank two forms, as r²SCAN puts rutile above anatase, and hcp Co above bcc.", "The gap in r²SCAN is typically 20 to 30% too narrow, by our tests."], "caution": "The crystal's structure or ground state is in some doubt; see the notes after the results.", "values": {"electron_mass_mₑ": 0.69, "electron_masses_by_direction_mₑ": {"at 6° from c": 0.66, "along b": 0.67, "at 6° from the normal to the bc plane": 0.74}, "electron_density_of_states_mass_mₑ": 0.68, "effective_density_of_conduction_states_at_300_K_per_cm3": 1.4e+19, "conduction_bottom_at": "Γ", "distance_to_the_next_conduction_band_eV": 1.52, "hole_mass_mₑ": "over 50", "hole_masses_by_direction_mₑ": {"along b": "over 50", "at 15° from the normal to the ab plane": "over 50", "at 15° from a": "over 50"}, "hole_density_of_states_mass_mₑ": 23, "effective_density_of_valence_states_at_300_K_per_cm3": 2.8e+21, "valence_top_at": "zone-boundary point k = (0, 1, 0)", "distance_to_the_next_valence_band_eV": 0.06}, "measured": ["Measured on SiO2 (amorphous): electron mass 0.5 m_e (film, tunnelling effective mass, thermally grown thin oxide, Fowler-Nordheim tunnelling)."], "structure": {"cell": {"a": 10.447, "b": 15.105, "c": 8.938, "beta": 105.59}, "sites": [["Si", "8j", 0.0976, 0.1023, 0.3108], ["Si", "8j", 0.148, 0.2557, 0.1051], ["Si", "8j", 0.1958, 0.1025, 0.6702], ["O", "4e", 0.25, 0.25, 0], ["O", "4g", 0, 0.2745, 0], ["O", "4i", 0.1197, 0, 0.2728], ["O", "4i", 0.2373, 0, 0.7037], ["O", "8j", 0.0591, 0.122, 0.7166], ["O", "8j", 0.1541, 0.163, 0.1961], ["O", "8j", 0.1761, 0.1241, 0.4886], ["O", "8j", 0.1886, 0.3358, 0.228]], "relaxed_in": "r²SCAN", "starting_structure": "a measured one from the Crystallography Open Database"}, "ground_state": {"method": "r²SCAN", "program": "dft", "energy_above_hull_meV_per_atom": 21, "magnetic_order": "none"}, "notes_on_the_results": {"notes": ["The valence band comes within 0.02 eV of its top at Γ too.", "Holes, whose edge lies at the zone-boundary point k = (0, 1, 0): 110 mₑ along b, 330 at 15° from the normal to the ab plane and 940 at 15° from a, with a harmonic mean of 220. Their band comes within 0.02 eV of that edge at Γ, where the gap counts as direct. Their density-of-states mass, with all bands and valleys, is 23.0 mₑ. At the edge's own wavevector, the next band lies 0.08 eV lower. Among the states within 0.1 eV of the edge, that vertical distance falls to about 0.06 eV.", "The remaining notes are on the crystal's structure and ground state.", "The crystal lies 21 meV per atom above another structure of this formula, a measured one (COD 9005017) in space group P3_221."]}, "run_times": {"this_property": ["r²SCAN single point with band energies, 6 runs (36 atoms, 18 k-points): from 9 s (bands at 1 k-point) to 56 s (bands at 320 k-points) on 16 vCPUs (AMD EPYC), summing to 3.9 min.", "BoltzTraP2, band interpolation and Boltzmann transport (36 atoms, 9 bands, 381 irreducible k-points): 5 s on 4 vCPUs (AMD EPYC).", "Together these used 62 vCPU-minutes."]}}